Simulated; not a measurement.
{"material": "amorphous SiO₂/largely crystalline HfO₂ with an oxide layer of 50% V and 50% W", "family": "dipole layers between amorphous silica and largely crystalline hafnia", "design": {"dopant": "V", "codopant": "W", "share": 50}, "added_cations_1e14_per_cm2": {"V": 3.63, "W": 3.63}, "method": "Learned potentials made this structure. NEP89 quenched the two films, and PET-MAD relaxed them, and then, with every mass set to 25 u, melted the middle of the stack at 5000 K, held it at 3200 K for 4.5 ps, cooled it to 1400 K in 9 ps and then to 100 K, and relaxed it. r²SCAN at 500 eV (PAW, Γ point, dipole correction) then relaxed it for up to 12 steps, towards 0.12 eV/Å. Atoms tagged 0 stayed where the potentials put them, and those tagged 2 moved as one body. The undoped stacks' and crystalline oxides' values were calculated beforehand in the DFT code, with the same PAW files. A threshold shift is the vacuum step of a blank, which is the same stack with a layer of HfO₂, less this stack's. Each film's order is measured by the strongest Bragg peak of its outermost 12 cations, which is 1 in a perfect crystal. With only that many atoms, even a glass has a sizeable peak by chance. They are mostly atoms that are held during the melt, so either film can be less ordered nearer the layer. A cell counts only if a chain of bonds to oxygen joins the silica to the hafnia. By our own rule, a bond is within 1.25 times the sum of two covalent radii, or 3.1 Å for Ag, Cd, Hg, Tl, Pb, Bi and Po. This test wasn't applied to the blank's cells, or to those of the check against measurements.", "check_against_measurements": "This method missed its check: for six elements, differences between mean shifts were 0.32 V off, where 0.25 was allowed and predicting no change gives 0.44. That supports a large change's direction, and not its size. The other quantities are unchecked. No measured shift was compared for V. No measured shift was compared for W.", "limits": "There is no silicon channel, gate metal or fixed charge, and the layer was put at the interface by hand. The potentials have no explicit long-range electrostatics. PET-MAD's energies favour large dipoles more than r²SCAN's do, so it probably exaggerates differences between layers. The slab's free faces can set its gap. The melt's height is fixed by an assumed volume for each oxide, which the added thickness mostly repeats.", "zero_of_the_shifts": "The blank only adds HfO₂ to HfO₂, which should shift nothing, yet its vacuum step lies 0.26 ± 0.05 V from that of the stack with no layer, for an unknown cause. So the zero of these shifts is unsure by about that much, and those from the blank were mostly more negative than the measured ones. This layer's mean shift is negative from the blank and positive from the stack with no layer, so the calculation doesn't show which way it moves a threshold.", "threshold_shift_of_all_cells_V": {"mean": -0.227, "standard_error": 0.069, "cells": 107, "mean_from_the_stack_with_no_layer": 0.031}, "r2SCAN": {"vacuum_step_hafnia_less_silica_eV": -1.349, "slab_gap_eV": 2.117, "highest_filled_state_shares": {"O": 0.93, "Si": 0.0, "Hf": 0.05, "W": 0.01, "V": 0.01}, "lowest_empty_state_shares": {"O": 0.26, "Si": 0.0, "Hf": 0.03, "W": 0.01, "V": 0.7}, "threshold_shift_V": 0.342, "largest_force_left_eV_per_angstrom": 0.1, "dopants": {"V": {"effective_coordination_number": 3.73, "oxygen_bond_angstrom": 1.716, "share_of_its_oxygens_on_Si": 0.12, "share_of_its_oxygens_on_Hf": 0.56}, "W": {"effective_coordination_number": 4.22, "oxygen_bond_angstrom": 1.812, "share_of_its_oxygens_on_Si": 0.06, "share_of_its_oxygens_on_Hf": 0.5}}, "strongest_Bragg_peak_of_the_outermost": {"Hf": 1.0, "Si": 0.54}, "fewest_bonds_to_cut_to_part_the_films": 4, "Si_O_Si_bridges": 46, "oxygens_on_one_Si": 4, "O_O_bonds": 0}, "structure_from_the_learned_potentials": {"cell_angstrom": [10.5, 10.5, 30.0], "elements": "O Si O Si O O O O O O Si O Si O O O O Si O Si O O O Si O O Si O O O O Si Si Si O O Si O Si O O O O O O O Si Si Si O Si O Si Si O Si O O O O Si O Si Si O O O O O O Si O O Hf O O Hf Hf Hf Hf O Hf O O Hf O Hf Hf Hf Hf O Hf O O O Hf O O Hf Hf O O O O O O O O O O O Hf Hf O O O O O Hf O Hf Hf O Hf Hf O O O Hf O O O O O O O Hf O O O O O O O O O W O O O W O O O O O V O W O O O O O W O O O O O O V V V", "tags": "011100111010010010100100011001100000111000110001110100000111101111111011211212222112122221111221122112222122121211212221211211122221121111121211111111111111111111111111111111", "positions_angstrom": [[3.092, 1.121, 7.449], [10.349, 8.403, 11.327], [5.31, 5.715, 9.709], [5.782, 9.012, 10.705], [2.183, 6.984, 5.657], [3.866, 6.94, 7.698], [1.752, 2.36, 9.301], [9.775, 8.036, 9.847], [3.356, 1.276, 11.042], [9.058, 6.115, 8.367], [2.982, 10.207, 10.846], [5.565, 9.463, 7.29], [1.804, 0.98, 8.414], [0.365, 5.682, 10.27], [3.583, 2.873, 5.635], [0.832, 9.074, 6.296], [9.636, 1.397, 9.688], [8.568, 6.41, 6.856], [1.956, 10.262, 9.528], [7.041, 9.083, 7.852], [3.903, 4.361, 7.932], [9.526, 7.735, 12.564], [1.005, 6.893, 7.969], [4.42, 4.039, 6.417], [9.868, 6.897, 5.967], [5.788, 7.602, 11.475], [7.002, 1.14, 11.41], [9.535, 0.22, 5.288], [8.294, 2.97, 7.917], [0.746, 1.904, 11.685], [4.238, 9.327, 10.338], [8.001, 0.454, 5.821], [0.483, 0.132, 6.023], [3.167, 1.306, 5.844], [6.786, 10.088, 5.083], [8.024, 4.979, 6.234], [3.112, 4.624, 12.73], [6.945, 5.265, 11.706], [7.508, 3.79, 11.848], [7.524, 7.674, 7.098], [7.779, 2.079, 5.642], [0.487, 0.898, 7.469], [6.821, 8.933, 9.446], [8.286, 2.745, 18.903], [7.997, 10.326, 7.35], [5.934, 3.531, 6.624], [3.774, 6.914, 6.054], [8.357, 2.352, 9.388], [2.13, 2.338, 10.884], [1.377, 7.849, 11.239], [7.532, 3.424, 6.566], [4.487, 5.402, 12.326], [3.947, 5.738, 8.805], [5.308, 9.598, 5.693], [4.627, 8.132, 5.342], [0.841, 7.464, 6.445], [4.285, 0.281, 5.276], [7.064, 1.428, 9.797], [6.274, 10.236, 11.68], [10.37, 9.982, 11.508], [9.972, 1.005, 11.232], [4.343, 5.45, 5.59], [10.332, 6.686, 9.112], [5.572, 6.008, 11.299], [8.404, 3.532, 10.526], [1.933, 5.74, 12.53], [2.755, 3.673, 11.452], [2.859, 6.046, 9.953], [8.538, 1.136, 12.016], [1.712, 0.873, 5.211], [1.688, 6.269, 11.035], [6.406, 2.547, 12.037], [3.893, 3.174, 22.911], [2.858, 2.88, 15.861], [5.322, 8.573, 20.796], [9.093, 8.42, 24.865], [4.122, 10.16, 20.7], [10.39, 3.169, 24.493], [2.479, 8.422, 23.392], [5.142, 3.17, 24.495], [6.614, 10.17, 23.103], [1.598, 1.545, 19.442], [8.337, 9.384, 14.724], [9.142, 6.668, 22.907], [3.882, 0.102, 17.094], [9.093, 1.422, 24.865], [10.39, 6.669, 24.493], [10.391, 10.168, 24.494], [7.727, 1.419, 23.39], [1.86, 8.152, 19.108], [8.182, 8.29, 21.344], [9.149, 3.168, 20.758], [5.388, 3.051, 18.993], [9.142, 10.168, 22.908], [3.844, 8.422, 24.869], [9.292, 10.047, 20.775], [0.049, 8.468, 20.317], [3.844, 4.926, 24.869], [2.478, 4.922, 23.394], [4.357, 6.887, 20.893], [8.151, 4.946, 21.171], [1.034, 4.92, 24.915], [3.844, 1.423, 24.868], [9.094, 4.921, 24.866], [1.365, 6.671, 23.104], [7.601, 8.409, 17.064], [9.144, 3.17, 22.907], [6.287, 8.419, 24.913], [2.757, 8.232, 21.135], [6.615, 3.169, 23.104], [2.657, 5.153, 21.303], [5.141, 10.169, 24.494], [4.819, 4.944, 18.337], [8.836, 2.521, 15.957], [6.286, 1.419, 24.916], [0.195, 3.474, 19.231], [1.364, 3.17, 23.106], [1.365, 10.172, 23.105], [7.728, 4.919, 23.39], [2.349, 10.143, 19.52], [2.477, 1.421, 23.394], [9.346, 6.757, 20.831], [10.462, 1.271, 20.647], [7.727, 8.42, 23.39], [6.746, 1.31, 19.35], [1.029, 6.18, 19.304], [7.958, 10.25, 19.444], [3.893, 10.171, 22.91], [5.141, 6.669, 24.493], [6.614, 6.669, 23.103], [3.893, 6.672, 22.909], [2.638, 3.418, 19.573], [2.81, 1.492, 21.195], [1.036, 8.42, 24.917], [0.665, 9.255, 14.684], [7.914, 1.602, 21.247], [4.308, 3.067, 20.79], [5.098, 5.0, 20.522], [8.973, 6.824, 15.6], [1.036, 1.419, 24.917], [6.944, 1.0, 14.596], [6.286, 4.918, 24.915], [3.674, 6.624, 19.013], [5.36, 1.332, 20.971], [8.264, 3.654, 13.303], [1.915, 6.921, 15.607], [7.526, 2.671, 14.729], [3.636, 4.3, 16.999], [4.308, 1.588, 15.864], [2.453, 1.466, 17.567], [7.117, 9.864, 16.113], [0.555, 8.246, 17.484], [1.759, 1.338, 14.465], [2.495, 9.852, 12.375], [3.1, 3.898, 14.133], [2.942, 8.743, 17.442], [8.587, 7.754, 14.098], [6.326, 3.647, 15.43], [8.156, 6.404, 17.269], [7.208, 0.726, 17.232], [8.97, 4.818, 17.29], [10.377, 1.253, 17.929], [3.011, 9.661, 15.232], [0.119, 4.826, 21.271], [9.876, 2.887, 17.532], [4.984, 0.136, 18.794], [6.442, 5.868, 17.434], [7.142, 7.23, 13.794], [8.658, 6.838, 18.916], [0.795, 3.402, 16.6], [5.426, 9.498, 15.959], [1.943, 10.247, 14.051], [1.413, 4.788, 20.145], [1.629, 8.381, 16.118]]}, "structure_after_r2SCAN": {"cell_angstrom": [10.5, 10.5, 30.0], "elements": "O Si O Si O O O O O O Si O Si O O O O Si O Si O O O Si O O Si O O O O Si Si Si O O Si O Si O O O O O O O Si Si Si O Si O Si Si O Si O O O O Si O Si Si O O O O O O Si O O Hf O O Hf Hf Hf Hf O Hf O O Hf O Hf Hf Hf Hf O Hf O O O Hf O O Hf Hf O O O O O O O O O O O Hf Hf O O O O O Hf O Hf Hf O Hf Hf O O O Hf O O O O O O O Hf O O O O O O O O O W O O O W O O O O O V O W O O O O O W O O O O O O V V V", "tags": "011100111010010010100100011001100000111000110001110100000111101111111011211212222112122221111221122112222122121211212221211211122221121111121211111111111111111111111111111111", "positions_angstrom": [[3.092, 1.121, 7.449], [10.503, 8.483, 11.196], [5.337, 5.815, 9.668], [5.92, 9.091, 10.71], [2.183, 6.984, 5.657], [3.866, 6.94, 7.698], [1.784, 2.372, 9.28], [9.873, 8.136, 9.742], [3.478, 1.32, 10.933], [9.058, 6.115, 8.367], [3.133, 10.248, 10.749], [5.565, 9.463, 7.29], [1.804, 0.98, 8.414], [0.329, 5.744, 10.292], [3.583, 2.873, 5.635], [0.832, 9.074, 6.296], [9.742, 1.476, 9.684], [8.568, 6.41, 6.856], [2.03, 10.26, 9.503], [7.041, 9.083, 7.852], [3.903, 4.361, 7.932], [9.7, 7.71, 12.382], [1.005, 6.893, 7.969], [4.42, 4.039, 6.417], [9.868, 6.897, 5.967], [5.94, 7.687, 11.479], [7.132, 1.207, 11.446], [9.535, 0.22, 5.288], [8.294, 2.97, 7.917], [0.886, 1.954, 11.686], [4.404, 9.399, 10.247], [8.001, 0.454, 5.821], [0.483, 0.132, 6.023], [3.167, 1.306, 5.844], [6.786, 10.088, 5.083], [8.024, 4.979, 6.234], [3.235, 4.701, 12.624], [6.996, 5.323, 11.673], [7.603, 3.868, 11.83], [7.524, 7.674, 7.098], [7.779, 2.079, 5.642], [0.487, 0.898, 7.469], [6.936, 8.979, 9.448], [9.188, 2.88, 18.716], [7.997, 10.326, 7.35], [5.934, 3.531, 6.624], [3.774, 6.914, 6.054], [8.435, 2.397, 9.394], [2.246, 2.38, 10.838], [1.51, 7.883, 11.147], [7.532, 3.424, 6.566], [4.515, 5.604, 12.232], [3.947, 5.738, 8.805], [5.308, 9.598, 5.693], [4.627, 8.132, 5.342], [0.841, 7.464, 6.445], [4.285, 0.281, 5.276], [7.171, 1.459, 9.829], [6.404, 10.299, 11.709], [10.503, 10.044, 11.459], [10.102, 1.074, 11.218], [4.343, 5.45, 5.59], [10.332, 6.711, 9.091], [5.661, 6.116, 11.243], [8.487, 3.603, 10.502], [1.944, 5.698, 12.486], [2.914, 3.708, 11.371], [2.832, 5.974, 9.918], [8.685, 1.214, 12.016], [1.712, 0.873, 5.211], [1.697, 6.275, 11.009], [6.539, 2.617, 12.047], [4.975, 3.284, 22.707], [3.562, 2.94, 15.686], [6.268, 8.642, 20.459], [10.175, 8.531, 24.662], [5.094, 10.247, 20.458], [11.472, 3.279, 24.29], [3.561, 8.532, 23.189], [6.224, 3.28, 24.291], [7.696, 10.28, 22.899], [2.562, 1.662, 19.275], [8.909, 9.492, 14.468], [10.224, 6.779, 22.704], [4.631, 0.183, 16.899], [10.175, 1.533, 24.661], [11.472, 6.779, 24.289], [11.473, 10.279, 24.29], [8.809, 1.53, 23.186], [2.726, 8.239, 18.94], [9.178, 8.442, 21.137], [10.146, 3.247, 20.543], [6.264, 3.142, 18.734], [10.224, 10.279, 22.704], [4.926, 8.533, 24.665], [10.168, 10.227, 20.55], [0.985, 8.739, 20.064], [4.926, 5.036, 24.666], [3.56, 5.033, 23.19], [5.293, 6.964, 20.638], [9.282, 5.09, 20.957], [2.116, 5.03, 24.712], [4.926, 1.533, 24.664], [10.175, 5.032, 24.662], [2.447, 6.782, 22.901], [8.446, 8.593, 16.92], [10.226, 3.28, 22.703], [7.369, 8.529, 24.71], [3.74, 8.362, 20.953], [7.697, 3.279, 22.901], [3.701, 5.245, 21.11], [6.223, 10.279, 24.291], [5.643, 4.992, 18.053], [9.688, 2.692, 15.705], [7.368, 1.53, 24.712], [1.106, 3.647, 18.974], [2.446, 3.28, 22.902], [2.447, 10.282, 22.902], [8.81, 5.03, 23.186], [3.306, 10.252, 19.292], [3.559, 1.531, 23.19], [10.342, 6.935, 20.596], [11.423, 1.419, 20.408], [8.809, 8.53, 23.187], [7.655, 1.43, 19.087], [1.73, 6.387, 19.496], [8.838, 10.369, 19.195], [4.975, 10.281, 22.706], [6.223, 6.779, 24.29], [7.696, 6.78, 22.899], [4.975, 6.783, 22.706], [3.592, 3.546, 19.367], [3.815, 1.606, 20.978], [2.117, 8.53, 24.714], [1.272, 9.274, 14.745], [8.942, 1.666, 21.053], [5.293, 3.182, 20.572], [6.079, 5.112, 20.241], [9.664, 6.934, 15.391], [2.117, 1.529, 24.714], [7.565, 1.157, 14.531], [7.368, 5.029, 24.712], [4.426, 6.647, 18.827], [6.349, 1.443, 20.741], [8.454, 3.822, 13.247], [2.786, 6.965, 15.284], [8.14, 2.804, 14.782], [4.43, 4.375, 16.745], [4.988, 1.602, 15.579], [3.242, 1.59, 17.376], [7.867, 9.991, 15.965], [1.422, 8.027, 17.347], [2.301, 1.39, 14.411], [2.719, 9.858, 12.279], [3.437, 3.954, 13.989], [3.725, 8.819, 17.225], [8.974, 7.791, 13.985], [7.051, 3.679, 15.761], [8.967, 6.543, 17.122], [8.041, 0.927, 17.01], [9.752, 4.959, 17.118], [11.202, 1.376, 17.669], [3.689, 9.721, 15.002], [1.27, 4.602, 21.201], [10.718, 3.01, 17.326], [5.846, 0.282, 18.548], [7.241, 6.074, 17.274], [7.487, 7.287, 13.914], [9.485, 7.013, 18.755], [1.604, 3.584, 16.394], [6.184, 9.577, 15.864], [2.457, 10.305, 13.995], [2.386, 4.872, 20.024], [2.41, 8.345, 15.94]]}, "notes_on_the_results": {"note": "This is one small cell. Its step scatters from cell to cell by 0.6 to 1.2 V, depending on the layer, so only the mean of many is a prediction. A state's shares are as the DFT code divides it among the atoms, and another division would give other shares. In 26 of the 107 cells in the mean, cutting 3 bonds or fewer would part the two films. The other 81 have a mean shift of −0.27 ± 0.08 V."}, "run_times": ["melt and quench of 2 cells with the learned potential PET-MAD, 64 runs (174 atoms): 2,150 to 5,982 s each on 4 vCPUs (AMD EPYC, Intel Xeon).", "r²SCAN relaxation, 128 runs (174 atoms): 134 to 1,128 s each on 16 vCPUs (AMD EPYC, Intel Xeon).", "HSE06 single point (174 atoms): 727 s on 16 vCPUs (AMD EPYC)."]}